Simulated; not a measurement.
{"formula": "Pt2In3", "space_group": "P-3m1", "property": "pair of antisites", "of": {"defect": "In and Pt on each other's sites", "charge": 0}, "method": {"name": "r²SCAN supercell, relaxed in a fixed cell", "program": "dft", "known_error": "It wasn't checked against measurement; in seven tests a larger cell changed it by up to 0.34 eV, and may change it by more where the two atoms aren't neighbours or leave their sites."}, "notes": ["Two nearby atoms of unlike elements, from among In and Pt, were exchanged in a supercell of 50 atoms that repeats every 9.7 Å, and all atoms were relaxed in the fixed cell.", "An element's sites are numbered in the order in which the structure lists them.", "The values leave out spin–orbit coupling."], "structure": {"cell": {"a": 4.566, "c": 5.569}, "sites": [["Pt", "2d", "1/3", "2/3", 0.1623], ["In", "1a", 0, 0, 0], ["In", "2d", "1/3", "2/3", 0.6504]], "relaxed_in": "r²SCAN", "starting_structure": "a calculated one from the Materials Project"}, "values": {"energy_to_exchange_two_nearby_atoms_eV": 2.43}, "ground_state": {"method": "r²SCAN", "program": "dft", "energy_above_hull_meV_per_atom": 14, "magnetic_order": "none"}, "notes_on_the_results": {"notes": ["The cheapest pair is In1–Pt (2.79 Å), whose exchange takes 2.43 eV.", "The mean distance to the atoms that were nearest to each site goes from 2.79 to 2.82 Å with Pt on In1's site and from 2.80 to 2.98 Å with In on Pt's site. The distances that shorten by 0.4 Å or more, to under 3.6 Å, are 2 In–Pt from 3.28 to 2.87 Å.", "A learned potential (PET-OMat) gave DFT its first guesses, and found no other low minimum by pushing the atoms around this pair, leaving aside any in which it goes back. Also relaxed: In2–Pt (2.72 Å), 0.04 eV higher; In2–Pt (2.84 Å), 0.17 eV higher; In2–Pt (2.85 Å), 0.24 eV higher."]}, "run_times": {"this_property": ["The learned potential PET-OMat, relaxations of a supercell with an antisite pair (50 atoms, 4 defect positions): 29 s on 16 vCPUs (Intel Xeon).", "r²SCAN relaxation in a fixed cell, 5 runs (50 atoms, 3×3×3 k-mesh, 5 steps): 6.8 to 15 min each on 16 vCPUs, summing to 48 min.", "r²SCAN single point, 11 runs: from 38 s (5 atoms, 1,500 k-points) to 22 min (50 atoms, 150 k-points) on 16 vCPUs, summing to 1.7 h.", "r²SCAN single point (5 atoms, 270 k-points): 16 s on 4 vCPUs (Intel Xeon).", "Together these used 40 vCPU-hours.", "Its runs, timed or not, include those on the perfect crystal."]}}